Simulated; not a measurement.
{"fragment": "Cl", "formula": "Cl", "face": "Al₃Ti(110)", "about": "Part of a network of reactions for the thermal atomic layer deposition of Al3Ti on itself. The slab was cut from the crystal at rev-vdW-DF2's lattice (a = 3.833, c = 8.610 Å), and is 8.1 Å thick, with its lowest 57% of atoms held and Al outermost. In rev-vdW-DF2 it had the lowest surface energy of 23 endings of 9 low-index faces that aren't polar, each in its smallest cell, at chemical potentials midway between those of the film's equilibria with its two neighbouring solids. In rev-vdW-DF2's tests of this slab with Cl, CO and an adatom, a finer k-mesh than the energies' moved an energy of adsorption by up to 0.03 eV (1.9%), a wider cell (where the site was the same) by 0.007 eV (0.5%), and more held layers by 0.07 eV (4.5%), where the percentages are of those energies' mean size.", "method": "Plane-wave PAW DFT. rev-vdW-DF2 made the structures and vibrations, from starts that learned potentials proposed, and r²SCAN+rVV10, optB88-vdW and RPBE are single points on those structures. optB88-vdW is close kin to rev-vdW-DF2, so their agreement shows little, and RPBE has no dispersion, so it binds large fragments too weakly. A star marks what is adsorbed. Each fragment is alone in its cell on a clean face, where a film that grows is crowded and rough. Energies are electronic, with no zero-point energy unless they say so. The slab is Al66Ti18, with its lowest 48 atoms held, in a cell of 1.40 nm² by 22.5 Å, with a dipole correction. Its k-mesh is 2×2 shifted for structures and 3×3 shifted for energies, which are extrapolated from a Gaussian smearing of 0.2 eV. Each energy had a search for lower electronic states. rev-vdW-DF2's also tested for a magnet, and the other methods have spin only where it found one. Free molecules and solids were relaxed in rev-vdW-DF2 too, in cells and meshes of their own, and each method has one cutoff for them and the slab. Atoms count as bonded within 1.22 times the sum of their covalent radii plus 0.1 Å, and hollows of different stacking aren't told apart. Wavenumbers are with the slab held still, so by the reduced mass the stretch of a bond to one of its atoms is too low, by up to about half where that atom is much the lighter.", "search": "The learned potential PET-MAD relaxed 32 starts, which were made by docking it at random sites. Another learned potential relaxed 48 more starts. DFT relaxed 3 of the proposed structures.", "known_errors": ["Against 9 binding energies of H, O and small molecules on Ru, Rh and Ir, derived from measurements, the mean absolute error was 0.33 eV (29% of the mean size) in rev-vdW-DF2, 0.49 (43%) in r²SCAN+rVV10, 0.33 (29%) in optB88-vdW and 0.29 (25%) in RPBE. In rev-vdW-DF2, all of them were too strong. RPBE's error is mostly that of NH₃ and two alkanes, which it binds too weakly or not at all. In rev-vdW-DF2, 7 differences between them of over 0.2 eV (0.61 on average) were 25% off, and 100% had the right sign. So rev-vdW-DF2 missed our pass mark (0.2 eV and 25%, with differences under 50% off and 85% right in sign). Trends between faces are barely tested. No measured case had a halogen, a precursor or a large ligand, or was on Mo or a compound.", "A random 75 early fragments were searched again, about three times as hard and from another seed. In rev-vdW-DF2 that found a state over 0.1 eV lower (3% of a mean formation energy) in 6 of them, by at most 0.8 eV. The larger ones among them had had about 50 to 65 starts on PET-MAD, where later ones have 112."], "adsorption_energy_eV": {"reaction": "Cl(g) → Cl*", "unpaired_electrons_in_the_gas": 1, "rev-vdW-DF2": -3.7, "r²SCAN+rVV10": -3.74, "optB88-vdW": -3.7, "RPBE": -3.33, "range": "0.41 eV, 11% of their mean size (0.04 eV without RPBE)", "signs": "agree"}, "formation_energy_eV": {"reaction": "HCl(g) → Cl* + 0.5 H2(g)", "rev-vdW-DF2": -1.42, "r²SCAN+rVV10": -1.47, "optB88-vdW": -1.5, "RPBE": -1.13, "range": "0.37 eV, 27% of their mean size (0.08 eV without RPBE)", "signs": "agree"}, "desorption": {"about": "Whole, by detailed balance with an ideal gas, assuming that every collision sticks with no barrier, on 15 sites a nm². It may react sooner. The adsorbate's atoms vibrate harmonically on a rigid slab, with imaginary modes and those under 50 cm⁻¹ raised to that, which understates the entropy of what is loosely bound.", "°C": [200, 300, 400], "rev-vdW-DF2_zero_point_change_on_adsorbing_eV": 0.02, "free_energy_of_adsorption_at_10_Pa_eV": {"rev-vdW-DF2": [-2.73, -2.53, -2.33], "r²SCAN+rVV10": [-2.77, -2.57, -2.37], "optB88-vdW": [-2.73, -2.53, -2.33], "RPBE": [-2.36, -2.16, -1.96]}, "log10_rate_constant_per_s": {"rev-vdW-DF2": [-24.9, -18.1, -13.4], "r²SCAN+rVV10": [-25.3, -18.5, -13.7], "optB88-vdW": [-24.9, -18.1, -13.4], "RPBE": [-21.0, -14.9, -10.6], "range": [4.3, 3.6, 3.1], "range_without_RPBE": [0.4, 0.4, 0.3]}}, "in_rev-vdW-DF2": {"bonded": "Cl to 2 Al", "bonds_to_the_slab_Å": {"Cl1–Al(s)": [2.39, 2.39]}, "bader_charge_e": -0.88, "work_function_eV": {"clean": 4.3, "with_it": 4.43}, "largest_move_of_a_slab_atom_Å": 0.07, "wavenumbers_cm-1": "60 106 223", "poses_and_their_eV_above_it_on_the_structures_mesh": [["Cl to 2 Al", 0.0], ["Cl to 1 Al", 0.11]], "structure_Å": "Cl1 0.00 0.00 1.98; Al(s) -1.41 -0.01 0.04; Al(s) 1.40 -0.01 0.04"}, "run_times": ["a search for a fragment's poses with the learned potential PET-MAD (85 atoms): 44 s on 16 vCPUs (AMD EPYC).", "relaxations with a learned potential, and not DFT (85 atoms): 1 s on one shared H100.", "rev-vdW-DF2 relaxation of a slab, 4 runs (84 to 85 atoms): 22 to 89 s each on 16 vCPUs (AMD EPYC, Intel Xeon).", "rev-vdW-DF2 single point on a slab, with a search for lower electronic states, 3 runs (84 to 85 atoms): 23 to 338 s each on 16 vCPUs (AMD EPYC, Intel Xeon).", "r²SCAN+rVV10 single point on a slab, with a search for lower electronic states, 2 runs (84 to 85 atoms): 110 to 227 s each on 16 vCPUs (AMD EPYC, Intel Xeon).", "optB88-vdW single point on a slab, with a search for lower electronic states, 2 runs (84 to 85 atoms): 31 to 43 s each on 16 vCPUs (AMD EPYC).", "RPBE single point on a slab, with a search for lower electronic states, 2 runs (84 to 85 atoms): 23 to 31 s each on 16 vCPUs (AMD EPYC).", "rev-vdW-DF2 force constants of an adsorbate by finite differences in the DFT code (85 atoms): 67 s on 16 vCPUs (AMD EPYC)."]}